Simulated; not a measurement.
{"material": "amorphous SiO₂/largely crystalline HfO₂ with an oxide layer of 50% Ga and 50% Sn", "family": "dipole layers between amorphous silica and largely crystalline hafnia", "design": {"dopant": "Sn", "codopant": "Ga", "share": 50}, "added_cations_1e14_per_cm2": {"Ga": 3.63, "Sn": 3.63}, "method": "Learned potentials made this structure. NEP89 quenched the two films, and PET-MAD relaxed them, and then, with every mass set to 25 u, melted the middle of the stack at 5000 K, held it at 3200 K for 4.5 ps, cooled it to 1400 K in 9 ps and then to 100 K, and relaxed it. r²SCAN at 500 eV (PAW, Γ point, dipole correction) then relaxed it for up to 12 steps, towards 0.12 eV/Å. Atoms tagged 0 stayed where the potentials put them, and those tagged 2 moved as one body. The undoped stacks' and crystalline oxides' values were calculated beforehand in the DFT code, with the same PAW files. A threshold shift is the vacuum step of a blank, which is the same stack with a layer of HfO₂, less this stack's.", "check_against_measurements": "This method missed its check: for six elements, differences between mean shifts were 0.32 V off, where 0.25 was allowed and predicting no change gives 0.44. That supports a large change's direction, and not its size. The other quantities are unchecked. No measured shift was compared for Ga. No measured shift was compared for Sn.", "limits": "There is no silicon channel, gate metal or fixed charge, and the layer was put at the interface by hand. The potentials have no explicit long-range electrostatics. PET-MAD's energies favour large dipoles more than r²SCAN's do, so it probably exaggerates differences between layers. The slab's free faces can set its gap. The melt's height is fixed by an assumed volume for each oxide, which the added thickness mostly repeats.", "note": "This is one small glass. Its step scatters from glass to glass by 0.6 to 1.2 V, depending on the layer, so only the mean of many is a prediction. A state's shares are as the DFT code divides it among the atoms, and another division would give other shares.", "zero_of_the_shifts": "The blank only adds HfO₂ to HfO₂, which should shift nothing, yet its vacuum step lies 0.26 ± 0.05 V from that of the stack with no layer, for an unknown cause. So the zero of these shifts is unsure by about that much, and those from the blank were mostly more negative than the measured ones.", "threshold_shift_of_all_cells_V": {"mean": 0.035, "standard_error": 0.071, "cells": 122, "mean_from_the_stack_with_no_layer": 0.296}, "r2SCAN": {"vacuum_step_hafnia_less_silica_eV": -1.09, "slab_gap_eV": 3.273, "highest_filled_state_shares": {"O": 0.95, "Si": 0.0, "Hf": 0.04, "Sn": 0.0, "Ga": 0.0}, "lowest_empty_state_shares": {"O": 0.59, "Si": 0.01, "Hf": 0.05, "Sn": 0.27, "Ga": 0.06}, "threshold_shift_V": -0.43, "largest_force_left_eV_per_angstrom": 0.056, "dopants": {"Ga": {"effective_coordination_number": 4.07, "oxygen_bond_angstrom": 1.869, "share_of_its_oxygens_on_Si": 0.06, "share_of_its_oxygens_on_Hf": 0.75}, "Sn": {"effective_coordination_number": 5.11, "oxygen_bond_angstrom": 2.027, "share_of_its_oxygens_on_Si": 0.06, "share_of_its_oxygens_on_Hf": 0.78}}, "Si_O_Si_bridges": 45, "oxygens_on_one_Si": 6, "O_O_bonds": 0}, "structure_from_the_learned_potentials": {"cell_angstrom": [10.5, 10.5, 29.0], "elements": "O Si O Si O O O Si O O Si Si O O Si Si O Si O Si O O O O O O Si O O Si Si O Si O O O O O O O O O Si O Si Si Si Si O O O O O O O O Si Si O O O O Si Si O O Si O O O O Si O O Hf O Hf O O O O O O O Hf Hf O Hf O O O O O O O O O O O Hf O Hf O O O Hf Hf O Hf O Hf O O O O Hf O O O O O Hf Hf Hf O Hf O Hf O O O O O Hf Hf O Hf Hf Hf O Hf O Hf O O Sn O Sn Sn O O O O O O O Ga O Sn Ga Ga O O O O Ga", "tags": "1001101011100111000101100011100111001000000110010111100010001011001111101211211111111112221221112222222121112221222121212221111122212112222111221111111111111111111111", "positions_angstrom": [[5.441, 1.471, 12.278], [8.084, 5.656, 6.566], [2.458, 1.23, 7.762], [1.754, 0.88, 12.076], [3.988, 6.094, 9.896], [4.621, 7.228, 5.471], [2.396, 3.168, 9.793], [8.967, 0.831, 7.15], [3.853, 7.188, 12.252], [5.59, 8.206, 10.465], [2.933, 3.518, 11.267], [7.81, 8.662, 6.767], [7.625, 8.585, 8.4], [8.289, 6.825, 10.477], [3.004, 6.366, 11.171], [6.535, 9.141, 9.52], [8.011, 5.58, 8.194], [2.859, 3.557, 5.733], [8.404, 7.239, 6.239], [7.978, 6.735, 12.073], [5.014, 1.647, 7.208], [6.403, 6.653, 12.399], [9.469, 2.839, 12.421], [6.356, 9.006, 6.135], [0.539, 3.223, 7.93], [4.599, 8.04, 7.934], [5.786, 2.626, 11.216], [9.229, 4.414, 10.249], [8.647, 5.364, 12.596], [5.016, 5.669, 5.885], [3.93, 6.607, 8.36], [7.376, 9.924, 10.655], [1.222, 7.404, 9.16], [2.412, 4.976, 11.792], [9.648, 1.973, 6.201], [4.716, 5.544, 7.463], [1.219, 0.707, 10.515], [10.43, 6.488, 8.918], [6.643, 5.344, 5.801], [5.637, 10.237, 8.724], [2.336, 6.854, 8.118], [2.965, 3.714, 7.344], [6.07, 1.26, 8.355], [7.102, 3.467, 11.595], [5.329, 7.817, 12.04], [10.417, 3.417, 6.412], [4.815, 8.59, 6.405], [9.938, 1.937, 13.682], [9.85, 0.458, 8.444], [9.862, 9.562, 10.827], [8.459, 0.185, 12.884], [2.324, 2.41, 12.24], [1.725, 7.204, 10.689], [3.967, 4.629, 5.138], [7.546, 1.38, 7.708], [0.984, 8.976, 9.01], [8.546, 9.619, 11.716], [3.644, 0.997, 6.62], [3.87, 9.921, 6.19], [9.304, 4.615, 6.181], [4.528, 3.638, 11.264], [1.226, 3.705, 5.429], [9.029, 5.82, 9.431], [8.613, 3.991, 11.706], [8.76, 9.914, 6.362], [3.258, 1.998, 5.373], [0.22, 10.246, 9.642], [5.469, 9.015, 13.11], [5.963, 2.158, 9.676], [10.116, 9.258, 14.944], [0.534, 0.869, 13.163], [2.073, 2.758, 8.296], [7.176, 2.185, 18.199], [3.275, 9.087, 22.04], [4.653, 0.26, 13.596], [1.346, 2.518, 20.08], [1.523, 7.973, 22.326], [1.22, 5.311, 19.469], [5.174, 2.725, 16.693], [1.96, 8.714, 16.388], [2.058, 6.751, 14.925], [1.559, 7.665, 20.219], [5.012, 5.259, 20.005], [9.966, 2.859, 18.102], [0.197, 7.67, 15.82], [3.15, 6.179, 19.769], [4.994, 7.776, 20.208], [10.274, 0.06, 23.429], [8.522, 4.157, 23.855], [5.021, 4.157, 23.862], [8.945, 1.458, 14.901], [8.525, 1.352, 23.804], [1.525, 9.411, 23.852], [3.491, 10.307, 18.426], [3.096, 3.988, 14.744], [9.916, 7.751, 17.816], [10.272, 9.087, 22.039], [8.522, 9.409, 23.855], [5.022, 6.6, 23.805], [3.274, 5.307, 23.431], [10.27, 1.31, 21.844], [3.275, 0.056, 23.431], [1.52, 6.601, 23.798], [0.248, 3.088, 14.634], [1.519, 1.353, 23.801], [10.263, 1.301, 19.647], [10.293, 6.773, 19.688], [6.778, 4.736, 18.348], [6.773, 0.058, 23.431], [3.276, 3.837, 22.04], [8.521, 2.722, 22.329], [2.214, 2.223, 17.103], [6.769, 3.838, 22.041], [3.275, 1.31, 21.849], [5.024, 9.408, 23.858], [4.771, 8.858, 18.516], [6.768, 6.561, 21.849], [8.087, 0.02, 16.788], [6.77, 9.089, 22.039], [0.614, 0.231, 18.235], [10.273, 6.56, 21.844], [8.522, 7.973, 22.328], [6.772, 5.306, 23.433], [8.244, 9.881, 14.756], [6.712, 7.537, 18.095], [7.14, 1.854, 16.208], [3.439, 0.816, 15.247], [2.194, 0.125, 17.058], [1.526, 4.159, 23.854], [3.274, 6.56, 21.847], [5.026, 1.351, 23.807], [5.103, 6.148, 15.714], [8.524, 6.598, 23.799], [6.801, 6.292, 19.743], [8.252, 9.034, 18.192], [10.274, 3.835, 22.04], [5.023, 7.97, 22.33], [1.525, 2.722, 22.327], [10.274, 5.307, 23.428], [6.378, 9.972, 18.853], [6.924, 1.094, 19.832], [3.315, 4.445, 18.376], [5.022, 2.72, 22.331], [6.772, 1.312, 21.847], [10.225, 6.018, 14.778], [1.369, 4.87, 14.719], [8.452, 7.814, 20.116], [5.126, 3.656, 18.566], [3.526, 7.318, 16.068], [3.507, 7.195, 18.094], [4.958, 8.721, 16.426], [0.761, 4.644, 16.733], [8.079, 3.634, 16.193], [6.34, 0.583, 14.849], [8.452, 8.21, 12.617], [8.534, 2.501, 20.236], [3.528, 2.598, 15.8], [7.9, 8.081, 15.739], [1.491, 3.626, 18.38], [6.355, 7.329, 16.188], [9.84, 3.524, 16.219], [2.95, 10.412, 12.509], [5.272, 2.356, 20.065], [8.72, 10.448, 19.602], [8.785, 5.337, 19.579], [8.331, 3.726, 18.724]]}, "structure_after_r2SCAN": {"cell_angstrom": [10.5, 10.5, 29.0], "elements": "O Si O Si O O O Si O O Si Si O O Si Si O Si O Si O O O O O O Si O O Si Si O Si O O O O O O O O O Si O Si Si Si Si O O O O O O O O Si Si O O O O Si Si O O Si O O O O Si O O Hf O Hf O O O O O O O Hf Hf O Hf O O O O O O O O O O O Hf O Hf O O O Hf Hf O Hf O Hf O O O O Hf O O O O O Hf Hf Hf O Hf O Hf O O O O O Hf Hf O Hf Hf Hf O Hf O Hf O O Sn O Sn Sn O O O O O O O Ga O Sn Ga Ga O O O O Ga", "tags": "1001101011100111000101100011100111001000000110010111100010001011001111101211211111111112221221112222222121112221222121212221111122212112222111221111111111111111111111", "positions_angstrom": [[5.537, 1.53, 12.213], [8.084, 5.656, 6.566], [2.458, 1.23, 7.762], [1.913, 0.872, 12.01], [3.993, 6.101, 9.896], [4.621, 7.228, 5.471], [2.417, 3.223, 9.778], [8.967, 0.831, 7.15], [3.893, 7.211, 12.241], [5.616, 8.205, 10.458], [3.014, 3.553, 11.233], [7.81, 8.662, 6.767], [7.625, 8.585, 8.4], [8.29, 6.829, 10.46], [3.028, 6.395, 11.173], [6.546, 9.148, 9.512], [8.011, 5.58, 8.194], [2.859, 3.557, 5.733], [8.404, 7.239, 6.239], [8.021, 6.749, 12.06], [5.014, 1.647, 7.208], [6.448, 6.651, 12.388], [9.603, 2.886, 12.331], [6.356, 9.006, 6.135], [0.539, 3.223, 7.93], [4.599, 8.04, 7.934], [5.857, 2.697, 11.17], [9.291, 4.439, 10.22], [8.708, 5.388, 12.588], [5.016, 5.669, 5.885], [3.93, 6.607, 8.36], [7.401, 9.94, 10.624], [1.221, 7.406, 9.159], [2.466, 4.993, 11.833], [9.648, 1.973, 6.201], [4.716, 5.544, 7.463], [1.325, 0.692, 10.462], [10.43, 6.488, 8.918], [6.643, 5.344, 5.801], [5.637, 10.237, 8.724], [2.336, 6.854, 8.118], [2.965, 3.714, 7.344], [6.07, 1.26, 8.355], [7.183, 3.512, 11.562], [5.38, 7.818, 12.034], [10.417, 3.417, 6.412], [4.815, 8.59, 6.405], [10.181, 2.055, 13.586], [9.85, 0.458, 8.444], [9.908, 9.586, 10.806], [8.518, 0.224, 12.808], [2.466, 2.406, 12.181], [1.73, 7.199, 10.69], [3.967, 4.629, 5.138], [7.546, 1.38, 7.708], [0.984, 8.976, 9.01], [8.581, 9.638, 11.669], [3.644, 0.997, 6.62], [3.87, 9.921, 6.19], [9.304, 4.615, 6.181], [4.603, 3.718, 11.208], [1.226, 3.705, 5.429], [9.034, 5.833, 9.418], [8.694, 4.028, 11.678], [8.76, 9.914, 6.362], [3.258, 1.998, 5.373], [0.258, 10.267, 9.626], [5.558, 9.004, 13.106], [5.991, 2.197, 9.643], [10.391, 9.355, 14.792], [0.671, 0.902, 13.064], [2.073, 2.758, 8.296], [7.517, 2.317, 18.011], [3.636, 9.246, 21.85], [4.858, 0.304, 13.556], [1.686, 2.689, 19.888], [1.884, 8.132, 22.136], [1.569, 5.483, 19.257], [5.482, 2.867, 16.533], [2.271, 8.854, 16.207], [2.384, 6.852, 14.795], [1.915, 7.823, 20.028], [5.366, 5.399, 19.821], [10.305, 3.026, 17.904], [0.523, 7.773, 15.632], [3.51, 6.333, 19.585], [5.337, 7.915, 20.017], [10.635, 0.219, 23.238], [8.883, 4.317, 23.664], [5.382, 4.316, 23.672], [9.194, 1.557, 14.781], [8.886, 1.511, 23.613], [1.887, 9.571, 23.662], [3.817, 10.428, 18.248], [3.408, 4.058, 14.525], [10.257, 7.887, 17.633], [10.634, 9.247, 21.849], [8.883, 9.569, 23.664], [5.384, 6.76, 23.615], [3.636, 5.466, 23.24], [10.631, 1.47, 21.654], [3.636, 0.216, 23.241], [1.881, 6.761, 23.607], [0.53, 3.212, 14.46], [1.88, 1.512, 23.611], [10.602, 1.476, 19.47], [10.653, 6.929, 19.501], [7.114, 4.88, 18.17], [7.135, 0.217, 23.241], [3.637, 3.997, 21.85], [8.883, 2.881, 22.138], [2.527, 2.364, 16.949], [7.13, 3.998, 21.851], [3.636, 1.47, 21.658], [5.385, 9.568, 23.668], [5.122, 9.003, 18.328], [7.129, 6.72, 21.659], [8.341, 0.114, 16.646], [7.132, 9.248, 21.848], [0.904, 0.38, 18.054], [10.634, 6.719, 21.654], [8.883, 8.132, 22.138], [7.133, 5.466, 23.242], [8.501, 9.937, 14.667], [7.059, 7.672, 17.929], [7.45, 1.991, 16.027], [3.687, 0.927, 15.147], [2.496, 0.256, 16.912], [1.887, 4.319, 23.664], [3.636, 6.72, 21.657], [5.388, 1.511, 23.617], [5.395, 6.254, 15.584], [8.886, 6.758, 23.608], [7.152, 6.432, 19.566], [8.602, 9.175, 18.068], [10.635, 3.995, 21.849], [5.384, 8.13, 22.139], [1.886, 2.881, 22.137], [10.635, 5.467, 23.237], [6.717, 10.095, 18.74], [7.271, 1.242, 19.654], [3.654, 4.595, 18.211], [5.383, 2.88, 22.141], [7.133, 1.472, 21.657], [10.57, 6.139, 14.528], [1.707, 4.983, 14.472], [8.807, 7.97, 19.938], [5.462, 3.803, 18.388], [3.856, 7.479, 15.89], [3.852, 7.342, 17.908], [5.318, 8.852, 16.242], [1.116, 4.806, 16.516], [8.399, 3.792, 16.026], [6.562, 0.7, 14.745], [8.502, 8.23, 12.568], [8.88, 2.672, 20.043], [3.837, 2.73, 15.654], [8.229, 8.114, 15.566], [1.821, 3.792, 18.188], [6.682, 7.4, 16.05], [10.16, 3.733, 16.042], [3.117, 10.43, 12.468], [5.625, 2.511, 19.883], [9.064, 10.618, 19.436], [9.133, 5.494, 19.374], [8.668, 3.878, 18.517]]}, "run_times": ["melt and quench of 2 cells with the learned potential PET-MAD, 64 runs (166 atoms): 2,485 to 5,979 s each on 4 vCPUs (AMD EPYC, Intel Xeon).", "r²SCAN relaxation, 128 runs (166 atoms): 150 to 1,558 s each on 16 vCPUs (AMD EPYC, Intel Xeon).", "HSE06 single point, 4 runs (166 atoms): 434 to 637 s each on 16 vCPUs (AMD EPYC)."]}